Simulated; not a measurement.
{"formula": "NaCuTe", "space_group": "P4/nmm", "property": "orbital make-up of the electronic states", "method": {"name": "r²SCAN, with Löwdin's projections of the states", "program": "our DFT code", "known_error": "In our tests on 61 crystals, our DFT code and VASP agreed within 0.05 eV on a centre and 1 point on a share nine times in ten, but another choice of orbitals often changes a share by 10 to 60% of itself, and typically moves a centre by 0.1 eV, or by 0.3 for an early metal's d and 0.7 for a metal's p."}, "notes": ["Our DFT code projects the states on free atoms' orbitals, made orthogonal by Löwdin's method, and our own script averages over energy, so counts and shares are approximate.", "A shell's centre is the mean energy of the middle 80% of its filled states, over all its element's atoms, and its marks are the means around their 10% and 90% points. Its count includes its share of the bonds, so a formally empty shell has one too.", "Energies are from the valence-band top, and states are counted down to −12 eV, or −17 for Te 5s and Te 5p. A shell may have gaps between its marks, so its centre is a mean and needn't be a level. Weight in a distant band can pull a mark far out, and the centre too.", "The shares of the highest filled and the lowest empty state are means over any states that are degenerate with them. Those within 0.3 eV can differ, since a flatter band nearby can outweigh that state.", "These states are calculated without spin–orbit coupling, which would split Te 5p.", "The remaining notes are on the crystal's structure and ground state.", "A real form can lie above another if it is made at high pressure or temperature. DFT can also misrank two forms, as r²SCAN puts rutile above anatase, and hcp Co above bcc.", "r²SCAN puts Cu's and Ag's filled d levels too high, so such a compound's gap is typically 0.6 to 1.1 eV too narrow, and can close.", "With spin–orbit coupling a gap in r²SCAN is usually too narrow, so it needn't be nearer the real one than the gap without."], "caution": "Some of these results are doubtful; see the notes after them.", "structure": {"origin_choice": 2, "cell": {"a": 4.361, "c": 7.106}, "sites": [["Na", "2c", 0.25, 0.25, 0.3261], ["Cu", "2a", 0.75, 0.25, 0], ["Te", "2c", 0.25, 0.25, 0.7781]], "relaxed_in": "r²SCAN", "starting_structure": "a measured one from the Crystallography Open Database"}, "values": {"filled_shells": {"Cu 3d": {"electrons_per_atom": 9.9, "centre_eV": -2.38, "lower_mark_eV": -3.6, "upper_mark_eV": -1.3}, "Te 5s": {"electrons_per_atom": 1.8, "centre_eV": -11.71, "lower_mark_eV": -12.2, "upper_mark_eV": -9.1}, "Te 5p": {"electrons_per_atom": 5.1, "centre_eV": -3.25, "lower_mark_eV": -5.2, "upper_mark_eV": -0.8}}, "shares_within_0.3_eV_of_the_valence_band_top_percent": {"Te 5p": 63, "Cu 3d": 35, "the rest": 2}, "shares_within_0.3_eV_of_the_conduction_band_bottom_percent": {"Te 5s": 35, "Te 5p": 9, "Cu 3d": 1, "the rest": 56}, "shares_of_the_highest_filled_state_percent": {"Te 5p": 66, "Cu 3d": 33, "the rest": 1}, "shares_of_the_lowest_empty_state_percent": {"Te 5s": 39, "Te 5p": 2, "the rest": 59}}, "ground_state": {"method": "r²SCAN", "program": "our DFT code", "energy_above_hull_meV_per_atom": 34, "magnetic_order": "none"}, "notes_on_the_results": {"notes": ["At the conduction-band bottom the band is so light that few k-points lie near it, so the shares within 0.3 eV of it may be off by 10 points.", "The rest of the states lies in shells that aren't named, such as most elements' outer s, or in no orbital, as between the atoms. At the conduction-band bottom it is so large that the named shells are a poor description. Most metals' empty p shells aren't projected on, so their neighbours' counts and shares take in part of that weight.", "The remaining notes are on the crystal's structure and ground state.", "Another structure of this formula, one built by analogy with a form of KCuTe, in space group P6_3/mmc, lies 16 meV per atom below the crystal."]}, "run_times": {"this_property": ["Our DFT code, r²SCAN single point with density of states (6 atoms, 144 k-points, 1,352-point k-mesh for the density of states): 17 s on 4 vCPUs (AMD EPYC)."]}}